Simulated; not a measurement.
{"series": "GaN with 3n O on anion sites and n cation vacancies, in a cell of 48 formula units, stress-free", "what_changes": "the number n", "about": "These values are gathered from the members' own records, and the series may have further members that aren't given here. A pair of members is compared in the methods that have both. The methods disagree on it if two put it in opposite orders, each by more than any stated margin, and it's otherwise too close to tell if one is within that margin. Signs are counted likewise. A percentage is null where the mean size is within the margin. Agreement between methods doesn't show that they're right.", "quantities": [{"quantity": "the rock salt phase's energy over the wurtzite phase's, in meV per formula unit", "methods_and_checks": ["DFT, from structures that the learned potential PET-MAD proposed. Each semilocal functional has its own relaxations, and any other method is a single point on those of r²SCAN+rVV10. Rock salt's cations are always quasi-random. The nearest checks against measurements follow, for r²SCAN+rVV10. The dopant's share past which rock salt is lower than wurtzite, against where it first appears in films: 33% off on 4 values (mark 25%). This missed our marks. It's 49% against 35 to 40% in AlScN, 37% against 58% in ZnMgO, and 19% against 30% in AlCrN."], "members": [{"member": "n = 0 (Ga48N48)", "r²SCAN+rVV10": 891.3, "r²SCAN": 947.1, "PBEsol": 860.5, "LDA": 880.6, "HSE06": 955.1, "RPA@r²SCAN": 882.7}, {"member": "n = 1 (Ga47N45O3)", "r²SCAN+rVV10": 830.2, "r²SCAN": 884.8, "PBEsol": 801.1, "LDA": 817.1, "HSE06": 898.1}, {"member": "n = 2 (Ga46N42O6)", "r²SCAN+rVV10": 760.1, "r²SCAN": 811.7, "PBEsol": 732.3, "LDA": 744.1, "HSE06": 830.4}], "agreement": {"margin": 2.0, "all methods": {"on_each_member's_sign": {"agree": 3, "disagree": 0}, "on_each_pair's_order": {"agree": 3, "disagree": 0}}, "r²SCAN against r²SCAN+rVV10": {"on_each_member's_sign": {"agree": 3, "disagree": 0}, "on_each_pair's_order": {"agree": 3, "disagree": 0}, "mean_difference": 54.0, "mean_absolute_difference_as_percent_of_the_mean_size": 6.5, "mean_absolute_difference_in_changes_between_members_as_percent_of_their_mean_size": 3.2}, "PBEsol against r²SCAN+rVV10": {"on_each_member's_sign": {"agree": 3, "disagree": 0}, "on_each_pair's_order": {"agree": 3, "disagree": 0}, "mean_difference": -29.2, "mean_absolute_difference_as_percent_of_the_mean_size": 3.5, "mean_absolute_difference_in_changes_between_members_as_percent_of_their_mean_size": 2.3}, "LDA against r²SCAN+rVV10": {"on_each_member's_sign": {"agree": 3, "disagree": 0}, "on_each_pair's_order": {"agree": 3, "disagree": 0}, "mean_difference": -13.3, "mean_absolute_difference_as_percent_of_the_mean_size": 1.6, "mean_absolute_difference_in_changes_between_members_as_percent_of_their_mean_size": 4.0}, "HSE06 against r²SCAN+rVV10": {"on_each_member's_sign": {"agree": 3, "disagree": 0}, "on_each_pair's_order": {"agree": 3, "disagree": 0}, "mean_difference": 67.3, "mean_absolute_difference_as_percent_of_the_mean_size": 8.1, "mean_absolute_difference_in_changes_between_members_as_percent_of_their_mean_size": 5.0}}}, {"quantity": "the wurtzite phase's gap, in eV", "methods_and_checks": ["DFT, from structures that the learned potential PET-MAD proposed. Each semilocal functional has its own relaxations, and any other method is a single point on those of r²SCAN+rVV10. The gap counts a defect's level. The nearest checks against measurements follow. The HSE06 gap, against AlScN, AlBN, AlYN and ZnMgO films: 12% off on 13 values (mark 10%); the changes are 39% off; 7 of 8 go the right way. This missed our marks."], "members": [{"member": "n = 0 (Ga48N48)", "r²SCAN+rVV10": 2.37, "r²SCAN": 2.36, "PBEsol": 1.89, "LDA": 2.13, "HSE06": 3.26, "G₀W₀@r²SCAN": 3.6}, {"member": "n = 1 (Ga47N45O3)", "r²SCAN+rVV10": 1.83, "r²SCAN": 1.8, "PBEsol": 1.35, "LDA": 1.56, "HSE06": 2.76}, {"member": "n = 2 (Ga46N42O6)", "r²SCAN+rVV10": 1.73, "r²SCAN": 1.71, "PBEsol": 1.25, "LDA": 1.45, "HSE06": 2.67}], "agreement": {"margin": 0.03, "all methods": {"on_each_member's_sign": {"agree": 3, "disagree": 0}, "on_each_pair's_order": {"agree": 3, "disagree": 0}}, "r²SCAN against r²SCAN+rVV10": {"on_each_member's_sign": {"agree": 3, "disagree": 0}, "on_each_pair's_order": {"agree": 3, "disagree": 0}, "mean_difference": -0.02, "mean_absolute_difference_as_percent_of_the_mean_size": 1.0, "mean_absolute_difference_in_changes_between_members_as_percent_of_their_mean_size": 3.1}, "PBEsol against r²SCAN+rVV10": {"on_each_member's_sign": {"agree": 3, "disagree": 0}, "on_each_pair's_order": {"agree": 3, "disagree": 0}, "mean_difference": -0.48, "mean_absolute_difference_as_percent_of_the_mean_size": 24.3, "mean_absolute_difference_in_changes_between_members_as_percent_of_their_mean_size": 0.0}, "LDA against r²SCAN+rVV10": {"on_each_member's_sign": {"agree": 3, "disagree": 0}, "on_each_pair's_order": {"agree": 3, "disagree": 0}, "mean_difference": -0.263, "mean_absolute_difference_as_percent_of_the_mean_size": 13.3, "mean_absolute_difference_in_changes_between_members_as_percent_of_their_mean_size": 6.2}, "HSE06 against r²SCAN+rVV10": {"on_each_member's_sign": {"agree": 3, "disagree": 0}, "on_each_pair's_order": {"agree": 3, "disagree": 0}, "mean_difference": 0.92, "mean_absolute_difference_as_percent_of_the_mean_size": 46.5, "mean_absolute_difference_in_changes_between_members_as_percent_of_their_mean_size": 7.8}}}, {"quantity": "the barrier to uniform reversal by the layered hexagonal structure, in meV per formula unit", "methods_and_checks": ["DFT, from structures that the learned potential PET-MAD proposed. Each semilocal functional has its own relaxations, and any other method is a single point on those of r²SCAN+rVV10. A barrier is its top over the starting state, so it leaves out the larger climb from any lower structure on the way. Barriers have no measured values. The nearest checks against measurements follow, for r²SCAN+rVV10. The steepest slope of a uniform reversal's energy against its polarisation, in stress-free cells, against alloy films' coercive fields: 4.0 times as large on 9 values (mark 50%). This missed our marks. In clamped AlScN it's 6 times. Films switch by nuclei and moving walls. That slope's relative changes, against those of coercive fields: the changes are 39% off; 12 of 14 go the right way. This met our marks."], "members": [{"member": "n = 0 (Ga48N48)", "r²SCAN+rVV10": 490.2, "r²SCAN": 495.4, "PBEsol": 468.1, "LDA": 487.0, "HSE06": 489.7, "RPA@r²SCAN": 488.3}, {"member": "n = 1 (Ga47N45O3)", "r²SCAN+rVV10": 450.5, "r²SCAN": 456.7, "PBEsol": 429.2, "LDA": 446.1, "HSE06": 452.7}, {"member": "n = 2 (Ga46N42O6)", "note": "No value, as the reversed state had 1 of its 24 columns turn back."}], "agreement": {"margin": 2.0, "all methods": {"on_each_member's_sign": {"agree": 2, "disagree": 0}, "on_each_pair's_order": {"agree": 1, "disagree": 0}}, "r²SCAN against r²SCAN+rVV10": {"on_each_member's_sign": {"agree": 2, "disagree": 0}, "on_each_pair's_order": {"agree": 1, "disagree": 0}, "mean_difference": 5.7, "mean_absolute_difference_as_percent_of_the_mean_size": 1.2, "mean_absolute_difference_in_changes_between_members_as_percent_of_their_mean_size": 2.5}, "PBEsol against r²SCAN+rVV10": {"on_each_member's_sign": {"agree": 2, "disagree": 0}, "on_each_pair's_order": {"agree": 1, "disagree": 0}, "mean_difference": -21.7, "mean_absolute_difference_as_percent_of_the_mean_size": 4.6, "mean_absolute_difference_in_changes_between_members_as_percent_of_their_mean_size": 2.0}, "LDA against r²SCAN+rVV10": {"on_each_member's_sign": {"agree": 2, "disagree": 0}, "on_each_pair's_order": {"agree": 1, "disagree": 0}, "mean_difference": -3.8, "mean_absolute_difference_as_percent_of_the_mean_size": 0.8, "mean_absolute_difference_in_changes_between_members_as_percent_of_their_mean_size": 3.0}, "HSE06 against r²SCAN+rVV10": {"on_each_member's_sign": {"agree": 2, "disagree": 0}, "on_each_pair's_order": {"agree": 1, "disagree": 0}, "mean_difference": 0.85, "mean_absolute_difference_as_percent_of_the_mean_size": 0.3, "mean_absolute_difference_in_changes_between_members_as_percent_of_their_mean_size": 6.8}}}, {"quantity": "the barrier on the lowest free path found, in meV per formula unit", "methods_and_checks": ["DFT, from structures that the learned potential PET-MAD proposed. Each semilocal functional has its own relaxations, and any other method is a single point on those of r²SCAN+rVV10. A barrier is its top over the starting state, so it leaves out the larger climb from any lower structure on the way. On a free path the rows of atoms needn't reverse in step, so its barrier depends on the cell's size. The main method is r²SCAN+rVV10. The other methods have only the saddle that is highest in the main one. Barriers have no measured values. The nearest checks against measurements follow, for r²SCAN+rVV10. The steepest slope of a uniform reversal's energy against its polarisation, in stress-free cells, against alloy films' coercive fields: 4.0 times as large on 9 values (mark 50%). This missed our marks. In clamped AlScN it's 6 times. Films switch by nuclei and moving walls. That slope's relative changes, against those of coercive fields: the changes are 39% off; 12 of 14 go the right way. This met our marks."], "members": [{"member": "n = 0 (Ga48N48)", "r²SCAN+rVV10": 126.2, "r²SCAN": 120.0, "PBEsol": 118.5, "LDA": 126.6, "HSE06": 116.4}, {"member": "n = 1 (Ga47N45O3)", "r²SCAN+rVV10": 112.3, "r²SCAN": 106.4, "PBEsol": 104.7, "LDA": 112.1, "HSE06": 102.7}, {"member": "n = 2 (Ga46N42O6)", "note": "No value, for a reason that its own record gives."}], "agreement": {"margin": 2.0, "all methods": {"on_each_member's_sign": {"agree": 2, "disagree": 0}, "on_each_pair's_order": {"agree": 1, "disagree": 0}}, "r²SCAN against r²SCAN+rVV10": {"on_each_member's_sign": {"agree": 2, "disagree": 0}, "on_each_pair's_order": {"agree": 1, "disagree": 0}, "mean_difference": -6.05, "mean_absolute_difference_as_percent_of_the_mean_size": 5.1, "mean_absolute_difference_in_changes_between_members_as_percent_of_their_mean_size": 2.2}, "PBEsol against r²SCAN+rVV10": {"on_each_member's_sign": {"agree": 2, "disagree": 0}, "on_each_pair's_order": {"agree": 1, "disagree": 0}, "mean_difference": -7.65, "mean_absolute_difference_as_percent_of_the_mean_size": 6.4, "mean_absolute_difference_in_changes_between_members_as_percent_of_their_mean_size": 0.7}, "LDA against r²SCAN+rVV10": {"on_each_member's_sign": {"agree": 2, "disagree": 0}, "on_each_pair's_order": {"agree": 1, "disagree": 0}, "mean_difference": 0.1, "mean_absolute_difference_as_percent_of_the_mean_size": 0.3, "mean_absolute_difference_in_changes_between_members_as_percent_of_their_mean_size": 4.3}, "HSE06 against r²SCAN+rVV10": {"on_each_member's_sign": {"agree": 2, "disagree": 0}, "on_each_pair's_order": {"agree": 1, "disagree": 0}, "mean_difference": -9.7, "mean_absolute_difference_as_percent_of_the_mean_size": 8.1, "mean_absolute_difference_in_changes_between_members_as_percent_of_their_mean_size": 1.4}}}, {"quantity": "the polarisation that reverses by the layered hexagonal structure, in μC/cm²", "methods_and_checks": ["DFT, from structures that the learned potential PET-MAD proposed. Each semilocal functional has its own relaxations, and any other method is a single point on those of r²SCAN+rVV10. The nearest checks against measurements follow, for r²SCAN+rVV10. The polarisation, against the remanent one of AlScN, AlBN, AlYN, AlGdN, GaScN and ZnMgO films: 7% off on 15 values (mark 10%); the changes are 37% off; 6 of 6 go the right way. This met our marks."], "members": [{"member": "n = 0 (Ga48N48)", "r²SCAN+rVV10": 134.2, "r²SCAN": 133.5, "PBEsol": 133.7, "LDA": 136.6}, {"member": "n = 1 (Ga47N45O3)", "r²SCAN+rVV10": 130.0, "r²SCAN": 129.3, "PBEsol": 129.5, "LDA": 132.2}, {"member": "n = 2 (Ga46N42O6)", "note": "No value, as the reversed state had 1 of its 24 columns turn back."}], "agreement": {"margin": 0.3, "all methods": {"on_each_member's_sign": {"agree": 2, "disagree": 0}, "on_each_pair's_order": {"agree": 1, "disagree": 0}}, "r²SCAN against r²SCAN+rVV10": {"on_each_member's_sign": {"agree": 2, "disagree": 0}, "on_each_pair's_order": {"agree": 1, "disagree": 0}, "mean_difference": -0.7, "mean_absolute_difference_as_percent_of_the_mean_size": 0.5, "mean_absolute_difference_in_changes_between_members_as_percent_of_their_mean_size": 0.0}, "PBEsol against r²SCAN+rVV10": {"on_each_member's_sign": {"agree": 2, "disagree": 0}, "on_each_pair's_order": {"agree": 1, "disagree": 0}, "mean_difference": -0.5, "mean_absolute_difference_as_percent_of_the_mean_size": 0.4, "mean_absolute_difference_in_changes_between_members_as_percent_of_their_mean_size": 0.0}, "LDA against r²SCAN+rVV10": {"on_each_member's_sign": {"agree": 2, "disagree": 0}, "on_each_pair's_order": {"agree": 1, "disagree": 0}, "mean_difference": 2.3, "mean_absolute_difference_as_percent_of_the_mean_size": 1.7, "mean_absolute_difference_in_changes_between_members_as_percent_of_their_mean_size": 4.8}}}]}